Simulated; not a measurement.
{"formula": "Sc9ZrIn2", "space_group": "P4/mmm", "property": "magnetic moments under pressure", "method": {"name": "r²SCAN, from cells of slightly less and more volume with the shape and atoms relaxed, at 0 K", "program": "dft", "known_error": "In our tests of r²SCAN on three strongly magnetic metals, the net moment's fall with pressure was within 12% of the measured one in two of them, but three times too small in YFe₂, and in 29 crystals whose d ln m/d ln V was 1 or more, another meta-GGA found no magnetic order in half, and typically differed by a factor of two in the rest."}, "notes": ["The remaining notes are on the crystal's structure and ground state.", "r²SCAN can give a metal moments that are too large, or that the real one lacks, and can choose the wrong order."], "caution": "The crystal's structure or ground state is in some doubt; see the notes after the results.", "values": {"log_moment_slope_with_log_volume": 1.05, "hydrostatic_bulk_modulus_GPa": 64.2}, "structure": {"cell": {"a": 4.561, "c": 13.605}, "sites": [["Sc", "1a", 0, 0, 0], ["Sc", "2e", 0, 0.5, 0.5], ["Sc", "2g", 0, 0, 0.3384], ["Sc", "4i", 0, 0.5, 0.1673], ["Zr", "1c", 0.5, 0.5, 0], ["In", "2h", 0.5, 0.5, 0.3347]], "relaxed_in": "r²SCAN", "starting_structure": "a calculated one from the Alexandria database"}, "ground_state": {"method": "r²SCAN", "program": "dft", "energy_above_hull_meV_per_atom": 41, "magnetic_order": "antiferromagnetic", "kind_of_order_is_decided_in_this_method": false}, "notes_on_the_results": {"notes": ["With 2% less and more volume (steps of 0.02 in ln V), and the shape and atoms relaxed, in the same magnetic order, the pressure changes by +1.33 and −1.24 GPa, which is a bulk modulus of 64.2 GPa. Each 1% of volume changes a by 0.36% and c by 0.28%.", "The integral of the spin density's size, which is 0.44 μB per atom, changes by −2.11% when squeezed and by +2.10% when stretched, so d ln m/d ln V is 1.05.", "The remaining notes are on the crystal's structure and ground state.", "The magnetic order is undecided, since the lowest states are too close to rank with confidence."]}, "run_times": {"this_property": ["r²SCAN relaxation in a fixed cell, 5 runs (24 atoms, 162 k-points, spin-polarised): from 83 s (1 step) to 2.5 min (3 steps) on 16 vCPUs (AMD EPYC), summing to 9.3 min."]}}